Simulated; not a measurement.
{"formula": "KPt2S3", "space_group": "R-3m", "property": "phonon spectrum", "method": {"name": "harmonic phonons by finite displacements in r²SCAN", "program": "The DFT code for the forces and phonopy 4.13 for the dynamical matrices, with our own scripts for the force constants, their interpolation and the sums", "known_error": "In our tests of r²SCAN on insulators without moments, the highest optical frequency at Γ, without any longitudinal shift, was typically 1.3% from the measured one (91 crystals) and the entropy at 298 K 1.2% (62), with nine in ten within about 6 and 4%, but one soft polar mode was 30% too low. Those tests had phonopy's usual interpolation, and not this one, which hasn't been tested against measurement. It's least sure for the softest sound waves, which it can make too stiff or too soft, and so for the displacements, above all in layers, chains or molecules."}, "notes": ["The force constants are from frozen waves at 4 distinct wavevectors, on a superlattice that is at least 14 Å across.", "The LO–TO splitting is from Born charges and ε∞ found by perturbation theory with r²SCAN.", "The sums over the modes are given whether or not the crystal survives to each temperature, and leave out anharmonicity and thermal expansion.", "An instability between the calculated wavevectors could be missed, as could a weak one to a uniform strain.", "The Debye temperature is that of a Debye spectrum with the same mean frequency, and can lie far from the usual one, which rests on the sound waves.", "Wavevectors q are in the reciprocal axes of the conventional cell.", "The values leave out spin–orbit coupling.", "The remaining notes are on the crystal's structure and ground state.", "The gap in r²SCAN is typically 20 to 30% too narrow, by our tests."], "structure": {"cell": {"a": 7.087, "c": 19.208}, "sites": [["K", "6c", 0, 0, 0.194], ["Pt", "3a", 0, 0, 0], ["Pt", "9e", 0.5, 0, 0], ["S", "18h", 0.1704, 0.8296, 0.0613]], "relaxed_in": "r²SCAN", "starting_structure": "a measured one from the Crystallography Open Database"}, "values": {"has_imaginary_modes": false, "highest_frequency_cm-1": 366, "optical_frequencies_at_gamma_cm-1": [50, 50, 86, 86, 94, 94, 103, 107, 107, 124, 124, 133, 142, 192, 192, 275, 275, 295, 295, 297, 298, 298, 304, 322, 322, 322, 323, 326, 331, 331, 350, 350, 353], "frequencies_at_zone_boundary_cm-1": {"q = (0, 0, 3/2)": [16, 16, 42, 64, 64, 74, 74, 93, 93, 101, 110, 110, 124, 124, 148, 150, 192, 192, 276, 276, 293, 293, 297, 298, 298, 306, 320, 322, 322, 322, 328, 330, 330, 350, 350, 352], "q = (1/2, 0, 1/2)": [40, 50, 54, 55, 70, 70, 74, 82, 96, 100, 100, 104, 118, 121, 130, 144, 148, 180, 276, 278, 283, 284, 296, 300, 303, 311, 313, 318, 321, 325, 331, 332, 353, 358, 362, 364], "q = (0, 1/2, 1)": [43, 47, 52, 62, 64, 66, 88, 89, 92, 96, 97, 100, 122, 129, 135, 136, 148, 180, 276, 279, 284, 286, 291, 298, 303, 312, 313, 317, 319, 325, 330, 332, 353, 358, 362, 364]}, "dispersion_cm-1": {"(ζ, 0, 0)": {"ζ = 0": [0, 0, 0, 50, 56, 86, 86, 94, 97, 103, 107, 108, 124, 124, 133, 142, 192, 192, 275, 275, 295, 295, 297, 298, 298, 304, 322, 322, 323, 326, 329, 331, 334, 350, 350, 353], "ζ = 3/4*": [30, 34, 51, 59, 64, 72, 83, 84, 90, 99, 103, 113, 119, 122, 135, 141, 176, 186, 277, 277, 287, 289, 294, 300, 304, 307, 313, 318, 321, 326, 331, 331, 344, 355, 357, 357], "ζ = 3/2": [43, 47, 52, 62, 64, 66, 88, 89, 92, 96, 97, 100, 122, 129, 135, 136, 148, 180, 276, 279, 284, 286, 291, 298, 303, 312, 313, 317, 319, 325, 330, 332, 353, 358, 362, 364]}, "(ζ, ζ, 0)": {"ζ = 0": [0, 0, 0, 50, 56, 86, 86, 94, 97, 103, 107, 108, 124, 124, 133, 142, 192, 192, 275, 275, 295, 295, 297, 298, 298, 304, 322, 322, 323, 326, 329, 331, 334, 350, 350, 353], "ζ = 1/3*": [28, 53, 55, 56, 69, 76, 89, 91, 92, 96, 100, 104, 105, 118, 131, 136, 166, 166, 278, 279, 284, 290, 290, 292, 303, 309, 310, 323, 324, 326, 331, 332, 355, 358, 358, 366], "ζ = 1/2": [43, 47, 52, 62, 64, 66, 88, 89, 92, 96, 97, 100, 122, 129, 135, 136, 148, 180, 276, 279, 284, 286, 291, 298, 303, 312, 313, 317, 319, 325, 330, 332, 353, 358, 362, 364]}, "(0, 0, ζ)": {"ζ = 0": [0, 0, 0, 50, 50, 86, 86, 94, 94, 104, 107, 107, 124, 124, 139, 159, 192, 192, 275, 275, 295, 295, 297, 298, 298, 306, 322, 322, 322, 323, 327, 331, 331, 350, 350, 353], "ζ = 3/4*": [10, 10, 29, 56, 56, 81, 81, 93, 93, 103, 109, 109, 123, 124, 144, 155, 192, 192, 275, 275, 294, 294, 297, 298, 298, 306, 321, 322, 322, 323, 328, 331, 331, 350, 350, 353], "ζ = 3/2": [16, 16, 42, 64, 64, 74, 74, 93, 93, 101, 110, 110, 124, 124, 148, 150, 192, 192, 276, 276, 293, 293, 297, 298, 298, 306, 320, 322, 322, 322, 328, 330, 330, 350, 350, 352]}}, "density_of_states": {"bin_width_cm-1": 20, "percent_of_modes": [1, 3, 7, 7, 11, 7, 8, 2, 3, 2, 0, 0, 0, 6, 11, 10, 12, 8, 2]}, "mean_frequency_cm-1": 207, "mean_frequency_by_element_cm-1": {"K": 92, "Pt": 129, "S": 297}, "debye_temperature_of_the_mean_frequency_K": 397, "widest_gap_cm-1": 83, "branch_groups": [{"branches": 18, "range_cm-1": [0, 192], "kinetic_energy_percent": {"Pt": 58, "K": 33}}, {"branches": 18, "range_cm-1": [275, 366], "kinetic_energy_percent": {"S": 91}}], "zero_point_energy_meV_per_atom": 38.4, "vibrational_free_energy_meV_per_atom": {"50 K": 38, "100 K": 33, "200 K": 15, "298 K": -13, "600 K": -141, "1000 K": -369}, "vibrational_entropy_J_per_K_mol_atoms": {"50 K": 4.6, "100 K": 11.5, "200 K": 23.2, "298 K": 31.8, "600 K": 48.3, "1000 K": 60.8}, "isochoric_heat_capacity_J_per_K_mol_atoms": {"50 K": 7.1, "100 K": 13.3, "200 K": 20.1, "298 K": 22.5, "600 K": 24.3, "1000 K": 24.7}, "isochoric_specific_heat_at_298_K_J_per_g_K": 0.257, "mean_on_site_force_constant_N_per_m": {"K": 22, "Pt": 266, "S": 176}, "rms_displacement_along_one_axis_at_298_K_Å": {"K": 0.182, "Pt": 0.102, "S": 0.111}, "rms_displacement_along_one_axis_at_0_K_Å": {"K": 0.073, "Pt": 0.032, "S": 0.048}, "rms_displacement_by_axis_at_298_K_Å": {"K": {"c": 0.143, "perpendicular to c": 0.199}, "Pt": {"c": 0.131, "perpendicular to c": 0.083}, "S": {"c": 0.135, "perpendicular to c": 0.097}}}, "ground_state": {"method": "r²SCAN", "program": "dft", "energy_above_hull_meV_per_atom": 0, "magnetic_order": "none"}, "notes_on_the_results": {"notes": ["For the interpolation, each force constant, apart from the dipoles' part, which is summed by Ewald's method, is shared among its pair's periodic images, with weights that fall as the seventh power of their distance, and the shares are then adjusted to meet Born and Huang's conditions of rotational invariance and zero stress. That leaves the modes at the superlattice's own wavevectors as they were calculated.", "The optical frequencies at Γ are without the shift of the longitudinal modes, which takes none above the highest.", "The zone's boundary is listed only where a wave doubles the cell. The softest mode there has 79% of its kinetic energy on Pt and 20% on S, and moves the atoms mostly perpendicular to c.", "The dispersion's lines are in the reciprocal axes of the conventional cell, and run from Γ up to the wave that doubles the primitive cell. A point with * is interpolated, which is least sure for the lowest branches, and can make a real mode imaginary, or an imaginary one real. At ζ = 0 the longitudinal modes have their shift for that direction."]}, "run_times": {"this_property": ["r²SCAN single point (12 atoms, 128 k-points): 11 s on 4 vCPUs (AMD EPYC).", "r²SCAN single point, 40 runs: from 11 s (12 atoms, 128 k-points) to 31 s (24 atoms, 64 k-points) on 16 vCPUs, summing to 13 min.", "r²SCAN DFPT permittivity and Born charges with their ground state (12 atoms, 108 k-points, further k-points of its own for the field's response): 24 s on 16 vCPUs (AMD EPYC).", "phonopy, phonon spectrum and thermal properties from given force constants (12 atoms): 3 s on 4 vCPUs (AMD EPYC).", "phonopy, phonon spectrum and thermal properties from given force constants (12 atoms): 22 s on 1 vCPU (Intel Xeon).", "phonopy, phonon density of states from given force constants (12 atoms): 9 s on 1 vCPU (Intel Xeon).", "phonopy, phonon dispersion from given force constants (12 atoms): 1 s on 1 vCPU (Intel Xeon).", "Together these used 3.7 vCPU-hours."]}}